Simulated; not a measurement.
{"formula": "CdSiN2", "space_group": "I-42d", "property": "Pockels effect", "method": {"name": "r²SCAN perturbation theory for χ⁽²⁾, the Raman tensors, the Born charges and the vibrations at Γ, in a clamped cell at 0 K and at low optical frequency", "program": "The DFT code, with our own scripts for combining those by Veithen, Gonze and Ghosez's formula", "known_error": "In our tests on ten bulk crystals with gaps over 1.5 eV in r²SCAN, a main entry was typically 16% from the measured one and 0.6 to 1.3 times it, but three or four times off against films of AlN and GaN, and other entries were rougher."}, "notes": ["r is in Voigt's notation, with x, y and z along a, b and c. Symmetry gives the entries that aren't listed, and all change sign in the inverted crystal.", "Each largest value is over all polarisations of the light and directions of the field. The field's sense, which isn't given, is the one that makes r positive, and its parts' signs follow that.", "A field E changes the refractive index n by −n³rE/2.", "A direction in square brackets is a lattice vector's.", "The remaining notes are on the crystal's structure and ground state.", "The gap in r²SCAN is typically 20 to 30% too narrow, by our tests."], "values": {"largest_r_pm_per_V": 0.41, "largest_n3r_pm_per_V": 5.25, "largest_n3r_over_the_permittivity_along_the_field_pm_per_V": 0.44, "of_the_largest_r": {"light_polarised": "along [110]", "field": "along c", "electrons_part_pm_per_V": 0.53, "ions_part_pm_per_V": -0.11, "clamped_permittivity_along_the_field": 11.9, "vibrations_that_give_most": [{"frequency_cm-1": 517, "part_pm_per_V": -0.38, "kinetic_energy": "74% on N and 25% on Si"}, {"frequency_cm-1": 899, "part_pm_per_V": 0.17, "kinetic_energy": "79% on N and 21% on Si"}, {"frequency_cm-1": 164, "part_pm_per_V": 0.09, "kinetic_energy": "37% on Si, 33% on Cd and 30% on N"}]}, "r_pm_per_V": {"r63": -0.41, "r41": -0.26}, "electrons_parts_pm_per_V": {"r63": -0.53, "r41": -0.56}, "ions_parts_pm_per_V": {"r63": 0.11, "r41": 0.3}, "refractive_indices_for_light_polarised": {"across c": 2.334, "along c": 2.27}}, "structure": {"cell": {"a": 4.801, "c": 8.165}, "sites": [["Cd", "4a", 0, 0, 0], ["Si", "4b", 0, 0, 0.5], ["N", "8d", 0.3429, 0.25, 0.125]], "relaxed_in": "r²SCAN", "starting_structure": "a calculated one from the Alexandria database"}, "ground_state": {"method": "r²SCAN", "program": "dft", "energy_above_hull_meV_per_atom": 23, "magnetic_order": "none"}, "notes_on_the_results": {"notes": ["The electrons' response keeps r²SCAN's own gap, which is about 2.3 eV on its k-mesh, though a mesh can miss the band edges. The cell is clamped, as above its acoustic resonances, so the part that a piezoelectric strain adds is left out.", "The product n³r is largest for about the same light and field as r.", "The ratio of n³r to the clamped permittivity along the field is largest for about the same light and field as r.", "The remaining notes are on the crystal's structure and ground state.", "Another structure of this formula, one from the Materials Project in space group Pna2_1, lies 6 meV per atom below the crystal."]}, "run_times": {"this_property": ["r²SCAN DFPT Raman tensors and χ⁽²⁾ with their ground state (8 atoms, 5×5×5 k-mesh, 7×7×7 k-mesh for the density and further k-points of its own for the field's response): 32 s on 16 vCPUs (AMD EPYC).", "r²SCAN DFPT Γ-point phonons, permittivity and Born charges with their ground state (8 atoms, 144 k-points, further k-points of its own for the field's response): 13 s on 16 vCPUs (AMD EPYC).", "Together these used 12 vCPU-minutes."]}}